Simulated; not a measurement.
{"formula": "BaCrO4", "space_group": "Pnma", "property": "an insulator's band gap by Slater's half-occupation idea, a semilocal stand-in for GW", "method": {"name": "the DFT-1/2 method, starting from the crystal as relaxed in r²SCAN", "program": "VASP 6.6.1; Quantum ESPRESSO 7.5 for the free atoms' tabulated potentials", "run_in": "PBEsol-1/2", "in_general": "Ferreira, Marques and Teles's method (2008) adds to PBEsol the change in an atom's potential on losing half an electron, cut off to give the widest gap. It is self-consistent, without spin–orbit coupling. Against Tran and Blaha's measured gaps (2017), ours average 0.3 eV too wide for 32 semiconductors (at worst 1.0), and too narrow for five wide-gap oxides (0.5), seven wide-gap halides (1.0), and copper(I) oxide and halides (0.9). Quantum ESPRESSO's atomic code gives that change in the potential, and VASP the levels. Our own scripts trim the change, add it to the PAW data, choose the shells and radii, and find the band edges.", "caveats": ["Its base functional and its rule for d shells were kept here partly because the alternatives overshot measured gaps further, and this crystal may have been among those compared."]}, "values": {"band_gap_in_PBEsol-1/2_in_eV": 3.71, "excess_of_the_least_direct_gap_over_the_band_gap_in_PBEsol-1/2_in_eV": 0.02}, "structure": {"cell": {"a": 9.102, "b": 5.534, "c": 7.337}, "sites": [["Ba", "4c", 0.1836, 0.25, 0.1556], ["Cr", "4c", 0.058, 0.25, 0.6939], ["O", "4c", 0.1822, 0.25, 0.5334], ["O", "4c", 0.3907, 0.25, 0.8856], ["O", "8d", 0.0816, 0.0091, 0.8222]], "relaxed_in": "r²SCAN", "starting_structure": "a calculated one from the Materials Project"}, "notes_on_the_results": {"notes": ["Band gap in PBEsol-1/2, by VASP, on the structure that r²SCAN gave: 3.71 eV, indirect, from the zone-boundary point k = (0.5, 0, 0.5) to Γ. The least direct gap is 3.73 eV, at Γ. Here k is in the reciprocal axes of the conventional cell.", "In plain PBEsol, the valence top's projection on the atoms' orbitals is 99% O p. Half an electron was taken from O 2p.", "The radius was scanned on a coarser k-mesh, where plain PBEsol gives a gap of 2.93 eV. With O 2p's potential cut off at 1.24, 1.45 and 1.70 Å, the gap is 3.66, 3.68 and 3.37 eV, so 1.35 Å was taken, at the peak of a curve through those.", "With the correction, the projection is 99% O p at the valence top, and 73% Cr d and 26% O p at the conduction bottom.", "Band gap in r²SCAN itself, by our DFT code in the ground state: 3.24 eV, indirect, from the zone-boundary point k = (0.5, 0, 0.5) to Γ."]}, "run_times": {"this_calculation": ["VASP, PBEsol-1/2 ground state and band-edge search, with the coarser runs that choose the correction (24 atoms, 24 k-points): 13 min on 16 vCPUs (AMD EPYC)."]}}